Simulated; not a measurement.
{"formula": "YPO4", "space_group": "I4_1/amd", "property": "point defect", "of": {"defect": "N on O's site"}, "method": {"name": "HSE06 supercell at one k-point, with the atoms held where r²SCAN left them after a search in PBEsol, and corrected for its size", "program": "VASP 6.6.1, with our DFT code for the band gap and the permittivities, and pydefect 0.10.1 for the correction", "known_error": "Only two deep acceptors' levels were checked, which were 0.06 and 0.13 eV deeper than measured."}, "notes": ["Charges from +1 to −1 were calculated, in a supercell of 72 atoms whose images lie 9.8 Å apart. There, at one mean-value k-point, away from Γ, VASP relaxed ten defect structures with PBEsol, and then, with r²SCAN, the best at each charge that the defect held. A relaxation stops, often at its first step in the second functional, once it is predicted to gain under 4 meV more in the first or 8 meV in the second, and that gain is counted. One that runs out of steps may have up to 50 meV left. The size correction (after Kumagai and Oba) uses a static permittivity of 8.2 to 9.3 by axis.", "Each charge's spin was chosen at a k-point that splits degenerate levels, and in PBEsol unless another came close there, so a higher one may be the true one. Only the nearest neighbours are listed, so longer bonds may be left out.", "The remaining notes are on the crystal's structure and ground state.", "The gap in r²SCAN is typically 20 to 30% too narrow, by our tests."], "caution": "Some of these results are doubtful; see the notes after them.", "values": {"host_band_gap_eV": 7.82, "stable_charges": [1, 0, -1], "transition_levels": [{"charges": "+1/0", "above_valence_band_eV": 1.36, "below_conduction_band_eV": 6.46}, {"charges": "0/-1", "above_valence_band_eV": 2.82, "below_conduction_band_eV": 5.01}]}, "structure": {"origin_choice": 2, "cell": {"a": 6.904, "c": 6.026}, "sites": [["Y", "4a", 0, 0.75, 0.125], ["P", "4b", 0, 0.25, 0.375], ["O", "16h", 0, 0.0754, 0.2157]], "relaxed_in": "r²SCAN", "starting_structure": "a measured one from the Crystallography Open Database"}, "ground_state": {"method": "r²SCAN", "program": "our DFT code", "energy_above_hull_meV_per_atom": 0, "magnetic_order": "none"}, "notes_on_the_results": {"notes": ["VASP then ran HSE06 on three of the defect's structures and on the perfect cell, with the atoms held. Those are the states that were stable in r²SCAN or might become so, and the hybrid hasn't tested any other charge. The valence-band top is the perfect cell's highest level, moved by r²SCAN's step from its k-point to the true top, and the gap of 7.8 eV is HSE06's by our DFT code.", "As the Fermi level rises through the gap, the defect's charge goes from +1 to 0, then −1. (+1/0) lies 1.36 eV above the valence-band top and 6.46 eV below the conduction-band bottom. (0/−1) lies 2.82 eV above the valence-band top and 5.01 eV below the conduction-band bottom.", "Counting from the valence-band top, the study from r²SCAN's energies, in the same gap, has (+1/0) at 1.43 eV; (0/−1) at 2.86 eV.", "At a charge of −1, it has 1 P at 1.55 Å and 2 Y at 2.20 to 2.28 Å, where O had 1 P at 1.54 Å and 2 Y at 2.31 to 2.38 Å. At a charge of 0, with one unpaired electron and 79% of the atoms' spin on one N, it has 1 P at 1.62 Å and 2 Y at 2.35 to 2.42 Å, where O had 1 P at 1.54 Å and 2 Y at 2.31 to 2.38 Å. At a charge of +1, with two unpaired electrons and 75% of the atoms' spin on one N, it has 1 P at 1.68 Å and 1 Y at 2.48 Å, where O had 1 P at 1.54 Å and 1 Y at 2.31 Å.", "HSE06 often makes so wide a gap too narrow, by a few tenths of an eV or, in the widest, by over 2 eV, so levels may lie further from one edge or both than is given, and one just inside the true gap may be missed.", "The remaining notes are on the crystal's structure and ground state.", "Learned potentials relaxed some other structures of this formula and put them higher, and DFT didn't calculate them, so one may still be lower."]}, "run_times": {"this_property": ["Our DFT code, r²SCAN single point (12 atoms, 4×4×4 k-mesh): 6 s on 4 vCPUs (AMD EPYC).", "Our DFT code, HSE06 single point with band energies (12 atoms, 32 k-points, bands at 3 k-points): 19 s on 16 vCPUs (AMD EPYC).", "Our DFT code, r²SCAN single point with band energies (12 atoms, 5×5×5 k-mesh, bands at 4 k-points): 7 s on 4 vCPUs (AMD EPYC).", "Our DFT code, r²SCAN DFPT Γ-point phonons, permittivity and Born charges with their ground state (12 atoms, 4×4×4 k-mesh, further k-points of its own for the field's response): 24 s on 16 vCPUs (Intel Xeon).", "pydefect, finite-size charge corrections, 11 runs: 2 to 3 s each on 4 vCPUs (AMD EPYC), summing to 31 s.", "Its runs, timed or not, include those on the perfect crystal, and the semilocal search for the defect's structures."]}}